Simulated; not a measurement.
{"series": "On β-ZrF₄(100), one Zr atom takes one H after another", "what_changes": "their number", "about": "These values are gathered from the members' own records, and the series may have further members that aren't given here. A pair of members is compared in the methods that have both. The methods disagree on it if two put it in opposite orders, each by more than any stated margin, and it's otherwise too close to tell if one is within that margin. Signs are counted likewise. A percentage is null where the mean size is within the margin. Agreement between methods doesn't show that they're right.", "quantities": [{"quantity": "the energy to take up the last ligand from its acid, in eV", "methods_and_checks": ["A model of a step in thermal atomic layer etching. Materials and reagents are varied systematically, so this pair needn't be a known or workable etch. Each value is the energy of its equation's right side less the left, so a large positive one is a very unfavourable step. What isn't in square brackets is a gas. Each gas is the one written molecule, though some would condense or form dimers, as those of Al and Ga do strongly. Plane-wave PAW DFT, with no zero-point terms. Learned potentials proposed the structures, r²SCAN+rVV10 converged them, and any other method is a single point on those. RPBE has no dispersion term, so can put a state that dispersion binds, as it does a large adsorbed molecule, far too high. This sort missed our check against the temperatures at which chlorosilanes and TiCl₄ begin to etch fluoride powders, which tests only an order. Over 17 cases, the energy of an atom's whole removal from one flat face in r²SCAN+rVV10 put 28 of 38 like pairs (74%) in the measured order, where the mark was 75% and chance gives 50%. Those cases rest on seven slabs, and no other ligand or sort of surface was tested. With two or more ligands on the atom, one search alone can miss a far lower form. "], "members": [{"member": "1", "note": "[surface] + H₂ → [Zr with 1 H] + HF. With 1 H, 1 H lies under the surface, and no way there was calculated. So that state's energy isn't that of binding on top.", "r²SCAN+rVV10": 2.3, "HSE06-D3(BJ)": 2.03, "rev-vdW-DF2": 2.13, "RPBE": 1.85, "ωB97M-V": 2.23}, {"member": "2", "note": "[Zr with 1 H] + H₂ → [Zr with 2 H] + HF. With 1 H, 1 H lies under the surface, and no way there was calculated. So that state's energy isn't that of binding on top. With 2 H, a form with a ligand on a neighbouring atom may lie lower. With 2 H, 1 H lies under the surface, and no way there was calculated. So that state's energy isn't that of binding on top.", "r²SCAN+rVV10": 2.26, "HSE06-D3(BJ)": 2.03, "rev-vdW-DF2": 2.18, "RPBE": 2.04, "ωB97M-V": 2.13}, {"member": "3", "note": "[Zr with 2 H] + H₂ → [Zr with 3 H] + HF. With 2 H, a form with a ligand on a neighbouring atom may lie lower. With 2 H, 1 H lies under the surface, and no way there was calculated. So that state's energy isn't that of binding on top. With 3 H, a form with a ligand on a neighbouring atom may lie lower. With 3 H, 1 H lies under the surface, and no way there was calculated. So that state's energy isn't that of binding on top.", "r²SCAN+rVV10": 2.12, "HSE06-D3(BJ)": 1.89, "rev-vdW-DF2": 1.98, "RPBE": 1.71, "ωB97M-V": 2.14}, {"member": "4", "note": "[Zr with 3 H] + H₂ → [Zr with 4 H] + HF. With 3 H, a form with a ligand on a neighbouring atom may lie lower. With 3 H, 1 H lies under the surface, and no way there was calculated. So that state's energy isn't that of binding on top. With 4 H, a form with a ligand on a neighbouring atom may lie lower. With 4 H, 2 H lie under the surface, and no way there was calculated. So that state's energy isn't that of binding on top.", "r²SCAN+rVV10": 2.09, "HSE06-D3(BJ)": 1.8, "rev-vdW-DF2": 1.97, "RPBE": 1.81, "ωB97M-V": 1.95}], "agreement": {"margin": 0.03, "all methods but RPBE": {"on_each_member's_sign": {"agree": 4, "disagree": 0}, "on_each_pair's_order": {"agree": 3, "disagree": 1, "too_close_to_tell": 2}}, "all methods": {"on_each_member's_sign": {"agree": 4, "disagree": 0}, "on_each_pair's_order": {"agree": 3, "disagree": 2, "too_close_to_tell": 1}}, "HSE06-D3(BJ) against r²SCAN+rVV10": {"on_each_member's_sign": {"agree": 4, "disagree": 0}, "on_each_pair's_order": {"agree": 4, "disagree": 0, "too_close_to_tell": 2}, "mean_difference": -0.255, "mean_absolute_difference_as_percent_of_the_mean_size": 11.6, "mean_absolute_difference_in_changes_between_members_as_percent_of_their_mean_size": 28.6}, "rev-vdW-DF2 against r²SCAN+rVV10": {"on_each_member's_sign": {"agree": 4, "disagree": 0}, "on_each_pair's_order": {"agree": 4, "disagree": 1, "too_close_to_tell": 1}, "mean_difference": -0.127, "mean_absolute_difference_as_percent_of_the_mean_size": 5.8, "mean_absolute_difference_in_changes_between_members_as_percent_of_their_mean_size": 37.7}, "ωB97M-V against r²SCAN+rVV10": {"on_each_member's_sign": {"agree": 4, "disagree": 0}, "on_each_pair's_order": {"agree": 4, "disagree": 0, "too_close_to_tell": 2}, "mean_difference": -0.08, "mean_absolute_difference_as_percent_of_the_mean_size": 4.1, "mean_absolute_difference_in_changes_between_members_as_percent_of_their_mean_size": 70.1}, "RPBE against r²SCAN+rVV10": {"on_each_member's_sign": {"agree": 4, "disagree": 0}, "on_each_pair's_order": {"agree": 4, "disagree": 1, "too_close_to_tell": 1}, "mean_difference": -0.34, "mean_absolute_difference_as_percent_of_the_mean_size": 15.5, "mean_absolute_difference_in_changes_between_members_as_percent_of_their_mean_size": 106.5}}}, {"quantity": "the energy for the atom to leave with its ligands, in eV", "methods_and_checks": ["A model of a step in thermal atomic layer etching. Materials and reagents are varied systematically, so this pair needn't be a known or workable etch. Each value is the energy of its equation's right side less the left, so a large positive one is a very unfavourable step. What isn't in square brackets is a gas. Each gas is the one written molecule, though some would condense or form dimers, as those of Al and Ga do strongly. Plane-wave PAW DFT, with no zero-point terms. Learned potentials proposed the structures, r²SCAN+rVV10 converged them, and any other method is a single point on those. RPBE has no dispersion term, so can put a state that dispersion binds, as it does a large adsorbed molecule, far too high. This sort missed our check against the temperatures at which chlorosilanes and TiCl₄ begin to etch fluoride powders, which tests only an order. Over 17 cases, the energy of an atom's whole removal from one flat face in r²SCAN+rVV10 put 28 of 38 like pairs (74%) in the measured order, where the mark was 75% and chance gives 50%. Those cases rest on seven slabs, and no other ligand or sort of surface was tested. With two or more ligands on the atom, one search alone can miss a far lower form. "], "members": [{"member": "1", "note": "[Zr with 1 H] → [vacancy] + ZrHF₃. With 1 H, 1 H lies under the surface, and no way there was calculated. So that state's energy isn't that of binding on top.", "r²SCAN+rVV10": 3.4, "HSE06-D3(BJ)": 3.13, "rev-vdW-DF2": 2.64, "RPBE": 0.9, "ωB97M-V": 3.38}, {"member": "2", "note": "[Zr with 2 H] → [vacancy] + ZrH₂F₂. With 2 H, a form with a ligand on a neighbouring atom may lie lower. With 2 H, 1 H lies under the surface, and no way there was calculated. So that state's energy isn't that of binding on top.", "r²SCAN+rVV10": 3.52, "HSE06-D3(BJ)": 3.29, "rev-vdW-DF2": 2.8, "RPBE": 1.1, "ωB97M-V": 3.5}, {"member": "3", "note": "[Zr with 3 H] → [vacancy] + ZrH₃F. With 3 H, a form with a ligand on a neighbouring atom may lie lower. With 3 H, 1 H lies under the surface, and no way there was calculated. So that state's energy isn't that of binding on top.", "r²SCAN+rVV10": 3.88, "HSE06-D3(BJ)": 3.7, "rev-vdW-DF2": 3.27, "RPBE": 1.73, "ωB97M-V": 3.71}, {"member": "4", "note": "[Zr with 4 H] → [vacancy] + ZrH₄. With 4 H, a form with a ligand on a neighbouring atom may lie lower. With 4 H, 2 H lie under the surface, and no way there was calculated. So that state's energy isn't that of binding on top.", "r²SCAN+rVV10": 4.37, "HSE06-D3(BJ)": 4.29, "rev-vdW-DF2": 3.86, "RPBE": 2.36, "ωB97M-V": 4.22}], "agreement": {"margin": 0.03, "all methods but RPBE": {"on_each_member's_sign": {"agree": 4, "disagree": 0}, "on_each_pair's_order": {"agree": 6, "disagree": 0}}, "all methods": {"on_each_member's_sign": {"agree": 4, "disagree": 0}, "on_each_pair's_order": {"agree": 6, "disagree": 0}}, "HSE06-D3(BJ) against r²SCAN+rVV10": {"on_each_member's_sign": {"agree": 4, "disagree": 0}, "on_each_pair's_order": {"agree": 6, "disagree": 0}, "mean_difference": -0.19, "mean_absolute_difference_as_percent_of_the_mean_size": 5.0, "mean_absolute_difference_in_changes_between_members_as_percent_of_their_mean_size": 19.0}, "rev-vdW-DF2 against r²SCAN+rVV10": {"on_each_member's_sign": {"agree": 4, "disagree": 0}, "on_each_pair's_order": {"agree": 6, "disagree": 0}, "mean_difference": -0.65, "mean_absolute_difference_as_percent_of_the_mean_size": 17.1, "mean_absolute_difference_in_changes_between_members_as_percent_of_their_mean_size": 26.3}, "ωB97M-V against r²SCAN+rVV10": {"on_each_member's_sign": {"agree": 4, "disagree": 0}, "on_each_pair's_order": {"agree": 6, "disagree": 0}, "mean_difference": -0.09, "mean_absolute_difference_as_percent_of_the_mean_size": 2.4, "mean_absolute_difference_in_changes_between_members_as_percent_of_their_mean_size": 17.7}, "RPBE against r²SCAN+rVV10": {"on_each_member's_sign": {"agree": 4, "disagree": 0}, "on_each_pair's_order": {"agree": 6, "disagree": 0}, "mean_difference": -2.27, "mean_absolute_difference_as_percent_of_the_mean_size": 59.9, "mean_absolute_difference_in_changes_between_members_as_percent_of_their_mean_size": 53.2}}}, {"quantity": "the energy of the whole removal from this site, in eV", "methods_and_checks": ["A model of a step in thermal atomic layer etching. Materials and reagents are varied systematically, so this pair needn't be a known or workable etch. Each value is the energy of its equation's right side less the left, so a large positive one is a very unfavourable step. What isn't in square brackets is a gas. Each gas is the one written molecule, though some would condense or form dimers, as those of Al and Ga do strongly. Plane-wave PAW DFT, with no zero-point terms. Learned potentials proposed the structures, r²SCAN+rVV10 converged them, and any other method is a single point on those. RPBE has no dispersion term, so can put a state that dispersion binds, as it does a large adsorbed molecule, far too high. This sort missed our check against the temperatures at which chlorosilanes and TiCl₄ begin to etch fluoride powders, which tests only an order. Over 17 cases, the energy of an atom's whole removal from one flat face in r²SCAN+rVV10 put 28 of 38 like pairs (74%) in the measured order, where the mark was 75% and chance gives 50%. Those cases rest on seven slabs, and no other ligand or sort of surface was tested. With two or more ligands on the atom, one search alone can miss a far lower form. "], "members": [{"member": "1", "note": "[surface] + H₂ → [vacancy] + ZrHF₃ + HF.", "r²SCAN+rVV10": 5.7, "HSE06-D3(BJ)": 5.16, "rev-vdW-DF2": 4.77, "RPBE": 2.76, "ωB97M-V": 5.6}, {"member": "2", "note": "[surface] + 2 H₂ → [vacancy] + ZrH₂F₂ + 2 HF.", "r²SCAN+rVV10": 8.08, "HSE06-D3(BJ)": 7.35, "rev-vdW-DF2": 7.11, "RPBE": 5.0, "ωB97M-V": 7.85}, {"member": "3", "note": "[surface] + 3 H₂ → [vacancy] + ZrH₃F + 3 HF.", "r²SCAN+rVV10": 10.55, "HSE06-D3(BJ)": 9.65, "rev-vdW-DF2": 9.56, "RPBE": 7.33, "ωB97M-V": 10.21}, {"member": "4", "note": "[surface] + 4 H₂ → [vacancy] + ZrH₄ + 4 HF.", "r²SCAN+rVV10": 13.14, "HSE06-D3(BJ)": 12.04, "rev-vdW-DF2": 12.12, "RPBE": 9.77, "ωB97M-V": 12.67}], "agreement": {"margin": 0.03, "all methods but RPBE": {"on_each_member's_sign": {"agree": 4, "disagree": 0}, "on_each_pair's_order": {"agree": 6, "disagree": 0}}, "all methods": {"on_each_member's_sign": {"agree": 4, "disagree": 0}, "on_each_pair's_order": {"agree": 6, "disagree": 0}}, "HSE06-D3(BJ) against r²SCAN+rVV10": {"on_each_member's_sign": {"agree": 4, "disagree": 0}, "on_each_pair's_order": {"agree": 6, "disagree": 0}, "mean_difference": -0.818, "mean_absolute_difference_as_percent_of_the_mean_size": 8.7, "mean_absolute_difference_in_changes_between_members_as_percent_of_their_mean_size": 7.5}, "rev-vdW-DF2 against r²SCAN+rVV10": {"on_each_member's_sign": {"agree": 4, "disagree": 0}, "on_each_pair's_order": {"agree": 6, "disagree": 0}, "mean_difference": -0.978, "mean_absolute_difference_as_percent_of_the_mean_size": 10.4, "mean_absolute_difference_in_changes_between_members_as_percent_of_their_mean_size": 1.2}, "ωB97M-V against r²SCAN+rVV10": {"on_each_member's_sign": {"agree": 4, "disagree": 0}, "on_each_pair's_order": {"agree": 6, "disagree": 0}, "mean_difference": -0.285, "mean_absolute_difference_as_percent_of_the_mean_size": 3.0, "mean_absolute_difference_in_changes_between_members_as_percent_of_their_mean_size": 4.9}, "RPBE against r²SCAN+rVV10": {"on_each_member's_sign": {"agree": 4, "disagree": 0}, "on_each_pair's_order": {"agree": 6, "disagree": 0}, "mean_difference": -3.15, "mean_absolute_difference_as_percent_of_the_mean_size": 33.7, "mean_absolute_difference_in_changes_between_members_as_percent_of_their_mean_size": 5.8}}}, {"quantity": "the energy of the whole removal from the bulk crystal, in eV", "methods_and_checks": ["A model of a step in thermal atomic layer etching. Materials and reagents are varied systematically, so this pair needn't be a known or workable etch. Each value is the energy of its equation's right side less the left, so a large positive one is a very unfavourable step. What isn't in square brackets is a gas. Each gas is the one written molecule, though some would condense or form dimers, as those of Al and Ga do strongly. Plane-wave PAW DFT, with no zero-point terms. Learned potentials proposed the structures, r²SCAN+rVV10 converged them, and any other method is a single point on those. RPBE has no dispersion term, so can put a state that dispersion binds, as it does a large adsorbed molecule, far too high. This sort missed our check against the temperatures at which chlorosilanes and TiCl₄ begin to etch fluoride powders, which tests only an order. Over 17 cases, the energy of an atom's whole removal from one flat face in r²SCAN+rVV10 put 28 of 38 like pairs (74%) in the measured order, where the mark was 75% and chance gives 50%. Those cases rest on seven slabs, and no other ligand or sort of surface was tested. With two or more ligands on the atom, one search alone can miss a far lower form. "], "members": [{"member": "1", "note": "[Zr's share of the crystal] + H₂ → ZrHF₃ + HF.", "r²SCAN+rVV10": 4.84, "HSE06-D3(BJ)": 4.35, "rev-vdW-DF2": 4.09, "RPBE": 2.48, "ωB97M-V": 4.73}, {"member": "2", "note": "[Zr's share of the crystal] + 2 H₂ → ZrH₂F₂ + 2 HF.", "r²SCAN+rVV10": 7.22, "HSE06-D3(BJ)": 6.54, "rev-vdW-DF2": 6.44, "RPBE": 4.72, "ωB97M-V": 6.98}, {"member": "3", "note": "[Zr's share of the crystal] + 3 H₂ → ZrH₃F + 3 HF.", "r²SCAN+rVV10": 9.7, "HSE06-D3(BJ)": 8.84, "rev-vdW-DF2": 8.89, "RPBE": 7.06, "ωB97M-V": 9.34}, {"member": "4", "note": "[Zr's share of the crystal] + 4 H₂ → ZrH₄ + 4 HF.", "r²SCAN+rVV10": 12.28, "HSE06-D3(BJ)": 11.23, "rev-vdW-DF2": 11.45, "RPBE": 9.5, "ωB97M-V": 11.8}], "agreement": {"margin": 0.03, "all methods but RPBE": {"on_each_member's_sign": {"agree": 4, "disagree": 0}, "on_each_pair's_order": {"agree": 6, "disagree": 0}}, "all methods": {"on_each_member's_sign": {"agree": 4, "disagree": 0}, "on_each_pair's_order": {"agree": 6, "disagree": 0}}, "HSE06-D3(BJ) against r²SCAN+rVV10": {"on_each_member's_sign": {"agree": 4, "disagree": 0}, "on_each_pair's_order": {"agree": 6, "disagree": 0}, "mean_difference": -0.77, "mean_absolute_difference_as_percent_of_the_mean_size": 9.0, "mean_absolute_difference_in_changes_between_members_as_percent_of_their_mean_size": 7.5}, "rev-vdW-DF2 against r²SCAN+rVV10": {"on_each_member's_sign": {"agree": 4, "disagree": 0}, "on_each_pair's_order": {"agree": 6, "disagree": 0}, "mean_difference": -0.792, "mean_absolute_difference_as_percent_of_the_mean_size": 9.3, "mean_absolute_difference_in_changes_between_members_as_percent_of_their_mean_size": 1.1}, "ωB97M-V against r²SCAN+rVV10": {"on_each_member's_sign": {"agree": 4, "disagree": 0}, "on_each_pair's_order": {"agree": 6, "disagree": 0}, "mean_difference": -0.297, "mean_absolute_difference_as_percent_of_the_mean_size": 3.5, "mean_absolute_difference_in_changes_between_members_as_percent_of_their_mean_size": 5.0}, "RPBE against r²SCAN+rVV10": {"on_each_member's_sign": {"agree": 4, "disagree": 0}, "on_each_pair's_order": {"agree": 6, "disagree": 0}, "mean_difference": -2.57, "mean_absolute_difference_as_percent_of_the_mean_size": 30.2, "mean_absolute_difference_in_changes_between_members_as_percent_of_their_mean_size": 5.6}}}, {"quantity": "the energy to take up the last ligand from another reagent, in eV", "methods_and_checks": ["A model of a step in thermal atomic layer etching. Materials and reagents are varied systematically, so this pair needn't be a known or workable etch. Each value is the energy of its equation's right side less the left, so a large positive one is a very unfavourable step. What isn't in square brackets is a gas. Each gas is the one written molecule, though some would condense or form dimers, as those of Al and Ga do strongly. Plane-wave PAW DFT, with no zero-point terms. Learned potentials proposed the structures, r²SCAN+rVV10 converged them, and any other method is a single point on those. RPBE has no dispersion term, so can put a state that dispersion binds, as it does a large adsorbed molecule, far too high. This sort missed our check against the temperatures at which chlorosilanes and TiCl₄ begin to etch fluoride powders, which tests only an order. Over 17 cases, the energy of an atom's whole removal from one flat face in r²SCAN+rVV10 put 28 of 38 like pairs (74%) in the measured order, where the mark was 75% and chance gives 50%. Those cases rest on seven slabs, and no other ligand or sort of surface was tested. With two or more ligands on the atom, one search alone can miss a far lower form. "], "members": [{"member": "1", "note": "[surface] + SiH₄ → [Zr with 1 H] + SiH₃F. With 1 H, 1 H lies under the surface, and no way there was calculated. So that state's energy isn't that of binding on top.", "r²SCAN+rVV10": 1.14, "HSE06-D3(BJ)": 1.03, "rev-vdW-DF2": 1.03, "RPBE": 0.88, "ωB97M-V": 1.12}, {"member": "2", "note": "[Zr with 1 H] + SiH₄ → [Zr with 2 H] + SiH₃F. With 1 H, 1 H lies under the surface, and no way there was calculated. So that state's energy isn't that of binding on top. With 2 H, a form with a ligand on a neighbouring atom may lie lower. With 2 H, 1 H lies under the surface, and no way there was calculated. So that state's energy isn't that of binding on top.", "r²SCAN+rVV10": 1.1, "HSE06-D3(BJ)": 1.03, "rev-vdW-DF2": 1.08, "RPBE": 1.07, "ωB97M-V": 1.03}, {"member": "3", "note": "[Zr with 2 H] + SiH₄ → [Zr with 3 H] + SiH₃F. With 2 H, a form with a ligand on a neighbouring atom may lie lower. With 2 H, 1 H lies under the surface, and no way there was calculated. So that state's energy isn't that of binding on top. With 3 H, a form with a ligand on a neighbouring atom may lie lower. With 3 H, 1 H lies under the surface, and no way there was calculated. So that state's energy isn't that of binding on top.", "r²SCAN+rVV10": 0.96, "HSE06-D3(BJ)": 0.89, "rev-vdW-DF2": 0.88, "RPBE": 0.74, "ωB97M-V": 1.04}, {"member": "4", "note": "[Zr with 3 H] + SiH₄ → [Zr with 4 H] + SiH₃F. With 3 H, a form with a ligand on a neighbouring atom may lie lower. With 3 H, 1 H lies under the surface, and no way there was calculated. So that state's energy isn't that of binding on top. With 4 H, a form with a ligand on a neighbouring atom may lie lower. With 4 H, 2 H lie under the surface, and no way there was calculated. So that state's energy isn't that of binding on top.", "r²SCAN+rVV10": 0.93, "HSE06-D3(BJ)": 0.8, "rev-vdW-DF2": 0.87, "RPBE": 0.84, "ωB97M-V": 0.84}], "agreement": {"margin": 0.03, "all methods but RPBE": {"on_each_member's_sign": {"agree": 4, "disagree": 0}, "on_each_pair's_order": {"agree": 3, "disagree": 1, "too_close_to_tell": 2}}, "all methods": {"on_each_member's_sign": {"agree": 4, "disagree": 0}, "on_each_pair's_order": {"agree": 3, "disagree": 2, "too_close_to_tell": 1}}, "HSE06-D3(BJ) against r²SCAN+rVV10": {"on_each_member's_sign": {"agree": 4, "disagree": 0}, "on_each_pair's_order": {"agree": 4, "disagree": 0, "too_close_to_tell": 2}, "mean_difference": -0.095, "mean_absolute_difference_as_percent_of_the_mean_size": 9.2, "mean_absolute_difference_in_changes_between_members_as_percent_of_their_mean_size": 28.6}, "rev-vdW-DF2 against r²SCAN+rVV10": {"on_each_member's_sign": {"agree": 4, "disagree": 0}, "on_each_pair's_order": {"agree": 4, "disagree": 1, "too_close_to_tell": 1}, "mean_difference": -0.0675, "mean_absolute_difference_as_percent_of_the_mean_size": 6.5, "mean_absolute_difference_in_changes_between_members_as_percent_of_their_mean_size": 37.7}, "ωB97M-V against r²SCAN+rVV10": {"on_each_member's_sign": {"agree": 4, "disagree": 0}, "on_each_pair's_order": {"agree": 4, "disagree": 0, "too_close_to_tell": 2}, "mean_difference": -0.025, "mean_absolute_difference_as_percent_of_the_mean_size": 6.3, "mean_absolute_difference_in_changes_between_members_as_percent_of_their_mean_size": 72.7}, "RPBE against r²SCAN+rVV10": {"on_each_member's_sign": {"agree": 4, "disagree": 0}, "on_each_pair's_order": {"agree": 4, "disagree": 1, "too_close_to_tell": 1}, "mean_difference": -0.15, "mean_absolute_difference_as_percent_of_the_mean_size": 14.5, "mean_absolute_difference_in_changes_between_members_as_percent_of_their_mean_size": 106.5}}}, {"quantity": "the energy of the whole removal from this site by that reagent, in eV", "methods_and_checks": ["A model of a step in thermal atomic layer etching. Materials and reagents are varied systematically, so this pair needn't be a known or workable etch. Each value is the energy of its equation's right side less the left, so a large positive one is a very unfavourable step. What isn't in square brackets is a gas. Each gas is the one written molecule, though some would condense or form dimers, as those of Al and Ga do strongly. Plane-wave PAW DFT, with no zero-point terms. Learned potentials proposed the structures, r²SCAN+rVV10 converged them, and any other method is a single point on those. RPBE has no dispersion term, so can put a state that dispersion binds, as it does a large adsorbed molecule, far too high. This sort missed our check against the temperatures at which chlorosilanes and TiCl₄ begin to etch fluoride powders, which tests only an order. Over 17 cases, the energy of an atom's whole removal from one flat face in r²SCAN+rVV10 put 28 of 38 like pairs (74%) in the measured order, where the mark was 75% and chance gives 50%. Those cases rest on seven slabs, and no other ligand or sort of surface was tested. With two or more ligands on the atom, one search alone can miss a far lower form. "], "members": [{"member": "1", "note": "[surface] + SiH₄ → [vacancy] + ZrHF₃ + SiH₃F.", "r²SCAN+rVV10": 4.55, "HSE06-D3(BJ)": 4.16, "rev-vdW-DF2": 3.67, "RPBE": 1.78, "ωB97M-V": 4.5}, {"member": "2", "note": "[surface] + 2 SiH₄ → [vacancy] + ZrH₂F₂ + 2 SiH₃F.", "r²SCAN+rVV10": 5.77, "HSE06-D3(BJ)": 5.36, "rev-vdW-DF2": 4.91, "RPBE": 3.05, "ωB97M-V": 5.65}, {"member": "3", "note": "[surface] + 3 SiH₄ → [vacancy] + ZrH₃F + 3 SiH₃F.", "r²SCAN+rVV10": 7.08, "HSE06-D3(BJ)": 6.65, "rev-vdW-DF2": 6.26, "RPBE": 4.41, "ωB97M-V": 6.9}, {"member": "4", "note": "[surface] + 4 SiH₄ → [vacancy] + ZrH₄ + 4 SiH₃F.", "r²SCAN+rVV10": 8.51, "HSE06-D3(BJ)": 8.04, "rev-vdW-DF2": 7.72, "RPBE": 5.88, "ωB97M-V": 8.26}], "agreement": {"margin": 0.03, "all methods but RPBE": {"on_each_member's_sign": {"agree": 4, "disagree": 0}, "on_each_pair's_order": {"agree": 6, "disagree": 0}}, "all methods": {"on_each_member's_sign": {"agree": 4, "disagree": 0}, "on_each_pair's_order": {"agree": 6, "disagree": 0}}, "HSE06-D3(BJ) against r²SCAN+rVV10": {"on_each_member's_sign": {"agree": 4, "disagree": 0}, "on_each_pair's_order": {"agree": 6, "disagree": 0}, "mean_difference": -0.425, "mean_absolute_difference_as_percent_of_the_mean_size": 6.6, "mean_absolute_difference_in_changes_between_members_as_percent_of_their_mean_size": 2.0}, "rev-vdW-DF2 against r²SCAN+rVV10": {"on_each_member's_sign": {"agree": 4, "disagree": 0}, "on_each_pair's_order": {"agree": 6, "disagree": 0}, "mean_difference": -0.837, "mean_absolute_difference_as_percent_of_the_mean_size": 12.9, "mean_absolute_difference_in_changes_between_members_as_percent_of_their_mean_size": 2.4}, "ωB97M-V against r²SCAN+rVV10": {"on_each_member's_sign": {"agree": 4, "disagree": 0}, "on_each_pair's_order": {"agree": 6, "disagree": 0}, "mean_difference": -0.15, "mean_absolute_difference_as_percent_of_the_mean_size": 2.3, "mean_absolute_difference_in_changes_between_members_as_percent_of_their_mean_size": 5.0}, "RPBE against r²SCAN+rVV10": {"on_each_member's_sign": {"agree": 4, "disagree": 0}, "on_each_pair's_order": {"agree": 6, "disagree": 0}, "mean_difference": -2.7, "mean_absolute_difference_as_percent_of_the_mean_size": 41.6, "mean_absolute_difference_in_changes_between_members_as_percent_of_their_mean_size": 3.6}}}]}